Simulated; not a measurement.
{"formula": "Na2SrOsO5", "space_group": "Immm", "property": "band gap", "method": {"name": "HSE06, without phonons or spin–orbit coupling", "program": "dft", "known_error": "In our one test on a magnet of a 4d or 5d metal HSE06's gap was about 2 eV wider than the measured one, and in 44 magnetic insulators of 3d metals it missed by 0.7 eV on average."}, "notes": ["Whether the gap is direct is judged in the zone of the magnetic cell, which is twice as large as the crystal's primitive cell and folds its bands.", "HSE06 with spin–orbit coupling isn't set up here for magnets.", "Spin–orbit coupling, which is left out, may change this gap.", "An atomic sphere holds only a third to three quarters of a 4d or 5d ion's spin.", "The remaining notes are on the crystal's structure and ground state.", "The ground state's two gaps alone don't show whether spin–orbit coupling has inverted the bands.", "The magnetic orders were compared without spin–orbit coupling, which is strong on Os, and can change which is lowest.", "r²SCAN can choose the wrong magnetic order, or give one to a crystal that really has none."], "caution": "Some of these results are doubtful; see the notes after them.", "values": {"band_gap_eV": 1.24, "gap_type": "indirect", "least_direct_gap_eV": 1.4, "band_gap_with_spin_orbit_eV": null, "sizes_of_the_largest_moments_within_atomic_spheres_μB": {"Os": 0.84}}, "structure": {"cell": {"a": 3.809, "b": 5.587, "c": 11.167}, "sites": [["Na", "4i", 0, 0, 0.2805], ["Sr", "2b", 0, 0.5, 0.5], ["Os", "2d", 0.5, 0, 0.5], ["O", "2c", 0.5, 0.5, 0], ["O", "8l", 0, 0.2573, 0.1195]], "relaxed_in": "r²SCAN", "starting_structure": "a calculated one from the Alexandria database"}, "ground_state": {"method": "r²SCAN", "program": "dft", "energy_above_hull_meV_per_atom": 51, "band_gap_eV": 0.14, "band_gap_with_spin_orbit_eV": 0.23, "magnetic_order": "antiferromagnetic"}, "notes_on_the_results": {"notes": ["HSE06 can hold up moments and open a false gap in a compound of a 4d or 5d metal that is really a metal, as many ruthenates and molybdates are."]}, "run_times": {"this_property": ["HSE06 single point with band energies, 2 runs (18 atoms, 36 k-points, spin-polarised): 24 s (bands at 5 k-points) and 25 s (bands at 3 k-points) on 16 vCPUs (AMD EPYC)."]}}